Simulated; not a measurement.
{"material": "amorphous SiO₂/largely crystalline HfO₂ with an oxide layer of Be", "family": "dipole layers between amorphous silica and largely crystalline hafnia", "design": {"dopant": "Be", "codopant": null, "share": 50}, "added_cations_1e14_per_cm2": {"Be": 7.26}, "method": "Learned potentials made this structure. NEP89 quenched the two films, and PET-MAD relaxed them, and then, with every mass set to 25 u, melted the middle of the stack at 5000 K, held it at 3200 K for 4.5 ps, cooled it to 1400 K in 9 ps and then to 100 K, and relaxed it. r²SCAN at 500 eV (PAW, Γ point, dipole correction) then relaxed it for up to 12 steps, towards 0.12 eV/Å. Atoms tagged 0 stayed where the potentials put them, and those tagged 2 moved as one body. The undoped stacks' and crystalline oxides' values were calculated beforehand in the DFT code, with the same PAW files. A threshold shift is the vacuum step of a blank, which is the same stack with a layer of HfO₂, less this stack's.", "check_against_measurements": "This method missed its check: for six elements, differences between mean shifts were 0.32 V off, where 0.25 was allowed and predicting no change gives 0.44. That supports a large change's direction, and not its size. The other quantities are unchecked. No measured shift was compared for Be.", "limits": "There is no silicon channel, gate metal or fixed charge, and the layer was put at the interface by hand. The potentials have no explicit long-range electrostatics. PET-MAD's energies favour large dipoles more than r²SCAN's do, so it probably exaggerates differences between layers. The slab's free faces can set its gap. The melt's height is fixed by an assumed volume for each oxide, which the added thickness mostly repeats.", "note": "This is one small glass. Its step scatters from glass to glass by 0.6 to 1.2 V, depending on the layer, so only the mean of many is a prediction. A state's shares are as the DFT code divides it among the atoms, and another division would give other shares.", "zero_of_the_shifts": "The blank only adds HfO₂ to HfO₂, which should shift nothing, yet its vacuum step lies 0.26 ± 0.05 V from that of the stack with no layer, for an unknown cause. So the zero of these shifts is unsure by about that much, and those from the blank were mostly more negative than the measured ones.", "threshold_shift_of_all_cells_V": {"mean": 0.151, "standard_error": 0.078, "cells": 127, "mean_from_the_stack_with_no_layer": 0.411}, "r2SCAN": {"vacuum_step_hafnia_less_silica_eV": -0.487, "slab_gap_eV": 2.813, "highest_filled_state_shares": {"Si": 0.0, "O": 0.93, "Hf": 0.06, "Be": 0.0}, "lowest_empty_state_shares": {"Si": 0.01, "O": 0.35, "Hf": 0.64, "Be": 0.01}, "threshold_shift_V": -1.354, "largest_force_left_eV_per_angstrom": 0.081, "dopants": {"Be": {"effective_coordination_number": 3.32, "oxygen_bond_angstrom": 1.595, "share_of_its_oxygens_on_Si": 0.38, "share_of_its_oxygens_on_Hf": 0.76}}, "Si_O_Si_bridges": 40, "oxygens_on_one_Si": 16, "O_O_bonds": 0}, "structure_from_the_learned_potentials": {"cell_angstrom": [10.5, 10.5, 28.0], "elements": "Si O O O O Si Si O O O Si O Si O O Si Si O Si Si O O O O O O O Si O O Si O O O O O O O Si O Si Si O O Si O Si O O O O Si O O O O Si O O O Si O O Si O O Si O O Si Si Si O O O O Hf O O Hf Hf O O O O O Hf O O O O O Hf O O O Hf O O O O O O Hf O O Hf Hf Hf O O O O O Hf O O Hf Hf Hf O O Hf O O Hf O O O O Hf Hf O O Hf O Hf O Hf Hf O Hf Hf O Be O O Be O O Be Be O Be O O Be Be O Be", "tags": "1111101001001000110101010100110100111100100110101001001000011110010110111121112112111211121211222122111121221212211111122222212121221122221222221111111111111111", "positions_angstrom": [[9.648, 2.248, 15.263], [5.383, 5.366, 11.902], [1.999, 8.205, 11.497], [8.805, 7.24, 16.455], [6.103, 2.985, 13.833], [1.683, 9.349, 6.094], [9.101, 7.02, 9.743], [3.358, 4.165, 8.69], [4.925, 0.256, 5.852], [8.739, 8.568, 10.102], [9.61, 0.079, 6.278], [5.833, 0.377, 8.318], [2.812, 1.85, 11.635], [0.012, 7.313, 8.97], [5.95, 8.423, 5.522], [5.747, 9.278, 8.588], [8.022, 1.954, 10.176], [0.4, 3.164, 15.61], [7.364, 8.308, 6.366], [6.314, 10.276, 11.32], [2.105, 6.207, 7.937], [0.721, 6.082, 16.008], [8.967, 1.576, 6.1], [0.116, 4.99, 12.655], [4.511, 8.769, 7.643], [5.728, 9.203, 10.208], [7.072, 8.589, 7.95], [4.584, 9.181, 6.049], [9.154, 0.804, 10.5], [2.249, 0.386, 12.048], [1.116, 0.447, 8.399], [6.603, 1.248, 10.689], [8.209, 4.13, 6.79], [3.106, 8.949, 5.371], [7.424, 4.696, 15.361], [2.682, 5.587, 12.397], [8.145, 3.371, 10.86], [7.703, 9.822, 12.021], [8.014, 2.541, 7.022], [8.266, 6.064, 8.691], [10.142, 7.115, 15.448], [0.682, 6.831, 7.566], [0.907, 7.991, 6.487], [10.397, 9.56, 11.955], [9.033, 9.801, 11.114], [1.533, 2.036, 8.384], [9.597, 9.868, 15.431], [8.243, 2.182, 8.594], [1.427, 5.034, 10.227], [2.145, 10.183, 7.406], [6.48, 2.259, 6.615], [1.385, 9.692, 11.336], [10.131, 0.107, 7.836], [10.202, 5.732, 6.91], [9.48, 10.14, 17.091], [7.892, 6.78, 6.197], [8.597, 5.654, 7.141], [3.987, 2.076, 7.424], [8.492, 9.428, 5.959], [8.939, 6.147, 11.112], [1.374, 4.659, 11.81], [3.538, 6.562, 10.129], [0.174, 8.659, 15.235], [5.31, 1.259, 7.056], [0.48, 10.253, 5.4], [3.406, 1.962, 10.129], [3.064, 2.584, 8.622], [1.294, 10.208, 9.817], [4.242, 7.684, 12.578], [2.675, 5.5, 9.257], [3.133, 7.055, 11.631], [7.546, 3.806, 13.995], [1.826, 3.099, 11.948], [7.397, 7.83, 18.676], [2.153, 9.27, 20.815], [8.069, 9.413, 15.163], [7.454, 9.153, 17.204], [10.123, 0.748, 14.808], [9.152, 9.27, 20.814], [4.947, 1.043, 14.196], [9.285, 6.627, 18.528], [3.903, 8.944, 22.628], [3.938, 0.572, 18.709], [0.013, 8.089, 18.331], [7.571, 2.585, 18.806], [2.149, 1.298, 20.614], [0.696, 4.41, 17.232], [9.195, 4.769, 17.342], [4.231, 8.242, 17.942], [5.652, 4.019, 20.814], [8.724, 2.726, 14.016], [9.153, 4.022, 20.817], [3.903, 9.791, 16.837], [2.723, 3.276, 17.457], [3.902, 1.251, 22.568], [0.401, 6.504, 22.578], [3.904, 10.383, 21.097], [6.255, 7.703, 16.382], [7.402, 6.502, 22.573], [2.153, 4.022, 20.812], [0.376, 0.17, 19.047], [5.286, 5.813, 14.323], [3.985, 2.169, 12.751], [5.877, 1.35, 18.553], [0.405, 3.692, 22.627], [7.516, 0.045, 18.884], [5.652, 7.798, 22.204], [0.401, 10.385, 21.098], [7.31, 4.044, 17.397], [7.401, 3.692, 22.629], [0.326, 2.578, 18.311], [0.401, 8.946, 22.627], [9.15, 1.298, 20.617], [4.124, 5.254, 19.024], [4.472, 4.266, 13.15], [7.213, 5.346, 18.889], [0.413, 5.365, 18.991], [9.183, 1.382, 18.453], [7.236, 6.861, 14.899], [9.152, 7.798, 22.204], [9.153, 6.55, 20.62], [3.904, 6.502, 22.576], [5.652, 2.547, 22.203], [5.65, 1.297, 20.617], [0.402, 1.252, 22.57], [5.508, 6.743, 18.45], [7.4, 8.944, 22.628], [8.595, 2.183, 16.548], [5.65, 6.545, 20.62], [9.268, 6.756, 14.095], [9.152, 2.547, 22.203], [2.151, 7.799, 22.208], [3.678, 4.107, 15.103], [5.87, 0.046, 16.938], [0.403, 5.137, 21.105], [5.653, 9.269, 20.812], [3.903, 5.136, 21.102], [7.403, 1.251, 22.574], [1.995, 1.406, 18.49], [7.403, 5.134, 21.102], [2.151, 6.55, 20.623], [2.152, 2.547, 22.2], [7.404, 10.385, 21.1], [3.902, 3.693, 22.628], [3.297, 2.915, 16.027], [5.371, 2.994, 17.614], [1.931, 10.27, 17.227], [5.481, 6.671, 12.822], [5.28, 10.262, 12.572], [5.29, 5.29, 16.949], [8.129, 4.764, 11.349], [4.305, 4.202, 17.911], [4.489, 9.619, 14.781], [4.66, 5.209, 15.584], [6.425, 7.831, 13.401], [3.729, 1.469, 15.649], [5.101, 8.815, 13.442], [9.374, 5.865, 12.78], [7.882, 4.96, 12.903], [0.444, 9.488, 17.939]]}, "structure_after_r2SCAN": {"cell_angstrom": [10.5, 10.5, 28.0], "elements": "Si O O O O Si Si O O O Si O Si O O Si Si O Si Si O O O O O O O Si O O Si O O O O O O O Si O Si Si O O Si O Si O O O O Si O O O O Si O O O Si O O Si O O Si O O Si Si Si O O O O Hf O O Hf Hf O O O O O Hf O O O O O Hf O O O Hf O O O O O O Hf O O Hf Hf Hf O O O O O Hf O O Hf Hf Hf O O Hf O O Hf O O O O Hf Hf O O Hf O Hf O Hf Hf O Hf Hf O Be O O Be O O Be Be O Be O O Be Be O Be", "tags": "1111101001001000110101010100110100111100100110101001001000011110010110111121112112111211121211222122111121221212211111122222212121221122221222221111111111111111", "positions_angstrom": [[9.929, 2.271, 15.203], [5.515, 5.362, 11.891], [2.116, 8.224, 11.488], [9.07, 7.259, 16.403], [6.304, 2.969, 13.823], [1.683, 9.349, 6.094], [9.113, 7.011, 9.746], [3.358, 4.165, 8.69], [4.925, 0.256, 5.852], [8.752, 8.552, 10.12], [9.61, 0.079, 6.278], [5.833, 0.377, 8.318], [2.941, 1.845, 11.649], [0.012, 7.313, 8.97], [5.95, 8.423, 5.522], [5.747, 9.278, 8.588], [8.081, 1.938, 10.177], [0.687, 3.185, 15.54], [7.364, 8.308, 6.366], [6.38, 10.262, 11.303], [2.105, 6.207, 7.937], [0.971, 6.103, 15.91], [8.967, 1.576, 6.1], [0.216, 4.94, 12.664], [4.511, 8.769, 7.643], [5.771, 9.193, 10.203], [7.072, 8.589, 7.95], [4.584, 9.181, 6.049], [9.213, 0.782, 10.47], [2.328, 0.397, 12.039], [1.116, 0.447, 8.399], [6.659, 1.239, 10.679], [8.209, 4.13, 6.79], [3.106, 8.949, 5.371], [7.669, 4.692, 15.35], [2.793, 5.595, 12.399], [8.238, 3.344, 10.874], [7.771, 9.842, 12.022], [8.014, 2.541, 7.022], [8.266, 6.064, 8.691], [10.377, 7.134, 15.37], [0.682, 6.831, 7.566], [0.907, 7.991, 6.487], [10.471, 9.544, 11.938], [9.099, 9.79, 11.113], [1.533, 2.036, 8.384], [9.893, 9.897, 15.364], [8.243, 2.182, 8.594], [1.461, 5.034, 10.252], [2.145, 10.183, 7.406], [6.48, 2.259, 6.615], [1.465, 9.699, 11.332], [10.131, 0.107, 7.836], [10.202, 5.732, 6.91], [9.828, 10.171, 17.024], [7.892, 6.78, 6.197], [8.597, 5.654, 7.141], [3.987, 2.076, 7.424], [8.492, 9.428, 5.959], [9.027, 6.122, 11.101], [1.491, 4.656, 11.837], [3.585, 6.543, 10.115], [0.432, 8.664, 15.124], [5.31, 1.259, 7.056], [0.48, 10.253, 5.4], [3.453, 1.948, 10.11], [3.064, 2.584, 8.622], [1.33, 10.207, 9.81], [4.365, 7.661, 12.581], [2.675, 5.5, 9.257], [3.239, 7.057, 11.632], [7.749, 3.79, 13.997], [1.988, 3.113, 11.974], [7.741, 7.873, 18.64], [2.512, 9.314, 20.778], [8.354, 9.459, 15.124], [7.78, 9.189, 17.169], [10.404, 0.775, 14.725], [9.511, 9.314, 20.776], [5.17, 1.033, 14.187], [9.636, 6.664, 18.48], [4.263, 8.988, 22.59], [4.275, 0.602, 18.678], [0.349, 8.121, 18.238], [7.913, 2.611, 18.776], [2.508, 1.342, 20.576], [1.012, 4.434, 17.163], [9.521, 4.793, 17.298], [4.564, 8.273, 18.003], [6.012, 4.063, 20.776], [8.948, 2.737, 13.987], [9.512, 4.066, 20.779], [4.227, 9.78, 16.86], [3.033, 3.291, 17.448], [4.261, 1.296, 22.53], [0.76, 6.548, 22.541], [4.263, 10.427, 21.06], [6.534, 7.755, 16.359], [7.762, 6.546, 22.536], [2.513, 4.066, 20.774], [0.713, 0.198, 19.006], [5.524, 5.805, 14.29], [4.153, 2.147, 12.73], [6.214, 1.383, 18.516], [0.764, 3.736, 22.589], [7.858, 0.078, 18.834], [6.011, 7.842, 22.166], [0.761, 10.429, 21.06], [7.655, 4.062, 17.387], [7.76, 3.737, 22.591], [0.654, 2.598, 18.242], [0.761, 8.99, 22.589], [9.509, 1.343, 20.579], [4.48, 5.281, 18.998], [4.643, 4.245, 13.143], [7.561, 5.387, 18.85], [0.762, 5.393, 18.924], [9.528, 1.406, 18.412], [7.447, 6.879, 14.862], [9.511, 7.843, 22.167], [9.513, 6.594, 20.582], [4.263, 6.546, 22.538], [6.011, 2.591, 22.166], [6.009, 1.342, 20.58], [0.761, 1.296, 22.532], [5.857, 6.776, 18.426], [7.76, 8.988, 22.59], [8.909, 2.194, 16.511], [6.009, 6.59, 20.582], [9.454, 6.784, 14.034], [9.512, 2.591, 22.165], [2.511, 7.844, 22.17], [3.919, 4.143, 15.106], [6.184, 0.076, 16.897], [0.762, 5.181, 21.067], [6.013, 9.313, 20.774], [4.262, 5.18, 21.065], [7.762, 1.295, 22.537], [2.334, 1.436, 18.46], [7.762, 5.178, 21.064], [2.51, 6.594, 20.585], [2.512, 2.591, 22.162], [7.763, 10.429, 21.063], [4.261, 3.737, 22.59], [3.591, 2.941, 16.029], [5.697, 3.026, 17.585], [2.262, 10.273, 17.21], [5.626, 6.664, 12.832], [5.345, 10.242, 12.544], [5.593, 5.333, 16.908], [8.238, 4.739, 11.357], [4.682, 4.255, 17.879], [4.723, 9.613, 14.792], [4.937, 5.218, 15.565], [6.569, 7.843, 13.387], [3.998, 1.501, 15.631], [5.237, 8.808, 13.436], [9.505, 5.85, 12.758], [8.023, 4.958, 12.904], [0.797, 9.529, 17.883]]}, "run_times": ["melt and quench of 2 cells with the learned potential PET-MAD, 64 runs (160 atoms): 2,552 to 5,423 s each on 4 vCPUs (AMD EPYC, Intel Xeon).", "r²SCAN relaxation, 127 runs (160 atoms): 100 to 763 s each on 16 vCPUs (AMD EPYC, Intel Xeon).", "HSE06 single point, 4 runs (160 atoms): 381 to 795 s each on 16 vCPUs (AMD EPYC, Intel Xeon)."]}